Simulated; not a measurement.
{"formula": "MgSc2I6", "space_group": "C2/m", "property": "relaxed structure and formation energy", "method": {"name": "r²SCAN+rVV10", "program": "our DFT code", "known_error": "On layered crystals in our tests, it missed measured formation enthalpies by 0.08 eV per atom and volumes by 1.9% on average. Its competing phases and elements may have used any of our builds. Put on one zero, their energies agreed within 0.13 meV per atom in nine of ten, but about one magnetic run in fifty ended in another state."}, "notes": ["The values with spin–orbit coupling rest on a further run, with no atom moved and the spins started along c. All the others leave it out. In our tests on six compounds, our DFT code and VASP differed by 0.01 eV per atom on average in the coupling's effect on the formation energy.", "The hull is built from a list of measured and predicted phases of these elements, in the same method. Most of those were relaxed by a learned potential and then loosely by DFT, which in a few left the potential's cell as it was.", "In our tests the cohesive energies of 22 transition metals missed by 0.4 eV per atom on average, and a compound carries its elements' errors in proportion.", "A label such as I1 counts that element's sites, in the structure's order.", "Our list of phases has no other structure of this formula, so none was compared.", "Its gap is called direct or indirect in the zone of the magnetic cell, which is twice as large as the crystal's primitive cell and folds its bands.", "Without a U, the gap in r²SCAN+rVV10 of a compound with moments on an open d shell can be several times too narrow.", "r²SCAN+rVV10 can choose the wrong magnetic order, or give one to a crystal that really has none."], "caution": "Some of these results are doubtful; see the notes after them.", "values": {"formation_energy_eV_per_atom": -1.282, "energy_above_hull_meV_per_atom": 1, "cohesive_energy_eV_per_atom": 3.39, "band_gap_eV": 0.17, "gap_is_direct": false, "least_direct_gap_eV": 0.2, "density_g_per_cm3": 4.79, "volume_Å3_per_atom": 33.73, "magnetic_order": "antiferromagnetic", "kind_of_order_is_decided_in_this_method": false, "net_moment_μB_per_formula_unit": 0.0, "formation_energy_with_spin_orbit_eV_per_atom": -1.264, "band_gap_with_spin_orbit_eV": 0.15, "dimensions_of_bonding": 2, "is_polar": false, "nearest_neighbours_Å": {"Mg–I": 2.89, "Sc–I": 2.91}, "neighbours": {"Mg": "6 I (4 at 2.89 and 2 at 2.93 Å) [MgI₆ octahedron]", "Sc": "6 I at 2.91 to 3.10 Å and 2 Sc at 3.49 Å [ScI₆ octahedron, angles 83 to 107°]", "I1": "1 Mg at 2.93 Å and 2 Sc at 2.99 Å", "I2": "3 Sc (1 at 2.91 and 2 at 2.95 Å)", "I3": "2 Mg at 2.89 Å and 1 Sc at 3.10 Å"}, "lowest_mixture_of_other_formulas": [{"formula": "Sc12I25", "space_group": "P-1", "share_of_atoms": 0.685, "formation_energy_eV_per_atom": -1.326, "structure_is_from": "the Materials Project"}, {"formula": "MgI2", "space_group": "P-3m1", "share_of_atoms": 0.306, "formation_energy_eV_per_atom": -1.223, "structure_is_from": "the Materials Project"}, {"formula": "Mg", "share_of_atoms": 0.009}], "energy_above_that_mixture_meV_per_atom": 1}, "structure": {"cell": {"a": 15.735, "b": 4.062, "c": 10.043, "beta": 108.92}, "sites": [["Mg", "2a", 0, 0, 0], ["Sc", "4i", 0.315, 0, 0.6362], ["I", "4i", 0.0381, 0, 0.3053], ["I", "4i", 0.3174, 0, 0.3482], ["I", "4i", 0.3631, 0, 0.9612]], "relaxed_in": "r²SCAN+rVV10", "before_relaxation": {"source": "a calculated one from the Alexandria database", "space_group": "C2/m", "cell": {"a": 16.6, "b": 4.108, "c": 11.174, "beta": 115.41}, "sites": [["Mg", "2a", 0, 0, 0], ["Sc", "4i", 0.3164, 0, 0.6384], ["I", "4i", 0.0377, 0, 0.2834], ["I", "4i", 0.3166, 0, 0.3772], ["I", "4i", 0.363, 0, 0.9386]]}}, "notes_on_the_results": {"notes": ["DFT reaches this structure both by itself and after a learned potential has taken the relaxation's first steps. No distortion of lower symmetry was looked for, except any that an order of spins or orbitals brings, so the crystal may be unstable against one.", "Through its 6 I, Mg shares edges with 2 Mg and 4 Sc. Through its 6 I, Sc shares edges with 2 Mg and 4 Sc.", "The strongest bonds, judged by their lengths, form layers, and the shortest contact between those is I–I at 4.16 Å.", "The formation energy is relative to hcp Mg, hcp Sc (ferromagnetic in r²SCAN+rVV10, unlike the real metal; the moments lower that metal by about 40 meV per Sc atom) and solid I₂.", "The magnetic order is undecided, since the lowest states are too close to rank with confidence.", "Spin–orbit coupling changes the gap by at most a third, and on average narrows the direct gaps by under a third of the least one, so the bands are taken not to be inverted by it. Its band edges weren't searched for again with spin–orbit coupling, so its gap with that may be too wide."]}, "run_times": {"relaxation_and_ground_state": ["The learned potential PET-MAD, first guess at the structure, which DFT may not use (9 atoms): 20 s on 4 vCPUs (Intel Xeon).", "Our DFT code, r²SCAN+rVV10 single point, 7 runs (9 atoms): from 8 s (36 k-points, light settings) to 32 s (36 k-points, spin-polarised) on 4 vCPUs, summing to 2.0 min.", "Our DFT code, r²SCAN+rVV10 single point, 21 runs (spin-polarised): from 4 s (9 atoms, 80 k-points, light settings) to 41 s (36 atoms, 24 k-points, light settings) on 16 vCPUs (AMD EPYC), summing to 3.8 min.", "Our DFT code, r²SCAN+rVV10 relaxation, 6 runs (spin-polarised): from 8 s (9 atoms, 36 k-points, 2 steps) to 24 s (18 atoms, 80 k-points, 2 steps) on 16 vCPUs (AMD EPYC), summing to 85 s.", "Our DFT code, r²SCAN+rVV10 single point (36 atoms, 32 k-points, spin-polarised, light settings): 1.7 min on 16 vCPUs (AMD EPYC).", "Our DFT code, r²SCAN+rVV10 single point with band energies, 4 runs (18 atoms, spin-polarised): from 21 s (24 k-points, bands at 13 k-points) to 59 s (80 k-points, bands at 91 k-points) on 16 vCPUs (AMD EPYC), summing to 2.4 min.", "Our DFT code, r²SCAN+rVV10+SOC single point with band energies (18 atoms, 24 k-points, bands at 13 k-points): 42 s on 16 vCPUs (AMD EPYC).", "Together these used 2.8 vCPU-hours."]}}